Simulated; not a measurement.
{"formula": "MgTe", "space_group": "P6_3mc", "property": "barrier to an ion's migration", "of": {"ion": "Mg", "charge": 2, "mechanism": "vacancy", "path": "the easiest that leads in all three directions"}, "method": {"name": "r²SCAN+rVV10 in a supercell, on paths from nudged elastic bands in the learned potential PET-MAD", "program": "The DFT code, with UPET 0.3.1 and ASE 3.30 for the paths", "known_error": "For doubly charged ions in crystals without moments we have compared only four barriers with measurements, which plain r²SCAN missed by 0.1 to 0.3 eV, three of them too low."}, "notes": ["The barrier is the least energy, above the lowest form of one isolated vacancy, at which the hops that were found join into one network in three directions. The energy to make the vacancy, its binding to other defects, and zero-point motion are left out.", "The supercell has 48 atoms and repeats every 11.8 Å, with the crystal's lattice held. The vacancy is made by removing Mg²⁺, against a uniform background charge, so no polaron goes with it.", "The potential's own values and the size corrections come from structures that the learned potential PET-MAD relaxed and DFT didn't. The potential was trained on r²SCAN, and has no notion of charge.", "Each energy has its own size correction, for the strain between the defect and its periodic copies, which the potential finds in a cell of 192 atoms. By a sum over point charges, the charge's interaction with its copies makes the barrier too high by about 0.7 eV divided by the static permittivity, which wasn't calculated.", "The search follows a limited number of forms and hops, and can miss a lower path.", "Fixed settings of the search for hops, unless a run says otherwise: BFGS relaxes the defect's forms to 0.015 eV/Å or for 150 steps, whichever comes first. A band starts with 5 to 9 images between its ends, and has springs of 1 eV/Å² and the improved tangent. FIRE moves it to 0.3 eV/Å or for 25 steps, and then, with its top image climbing and looser limits for the others, to 0.04 eV/Å or for 80 steps. A band that passes a resting place is split there. A top image that hasn't settled is then moved on its own, by BFGS. A hop is given up if its ends relax to other places, if over 0.12 eV/Å is left on its top image, or if an atom jumps over 2.2 Å between images. In a larger cell BFGS relaxes each form and saddle to 0.01 eV/Å or for 110 steps, with a saddle kept from moving along its band. Any band still running 120 minutes into the search is stopped, and so is any relaxation at 180 minutes.", "Fixed settings of DFT's correction of a hop: it takes up to 10 quasi-Newton steps, which start from the potential's force constants and move no atom over 0.2 Å. They end once the next is predicted to change the energy by under 0.02 eV, or 0.06 after the last that is allowed, and that change is added. A saddle whose first forces reach 0.15 eV/Å (rms) is also tested by a step off it.", "The values leave out spin–orbit coupling.", "The remaining notes are on the crystal's structure and ground state.", "The gap in r²SCAN+rVV10 is typically 20 to 30% too narrow, by our tests.", "With spin–orbit coupling a gap in r²SCAN+rVV10 is usually too narrow, so it needn't be nearer the real one than the gap without."], "values": {"barrier_in_all_three_directions_eV": 1.01, "hops_calculated_in_DFT": [{"between": "two Mg sites", "length_Å": 4.55, "saddle_above_the_lowest_form_eV": 1.01}], "neighbours_of_the_moving_ion": {"at_the_limiting_saddle": "3 Te at 2.63 to 3.02 Å and 1 Mg at 3.45 Å", "nearest_other_atom_there": "Te at 3.55 Å", "nearest_Te_there_had_they_not_moved": "2.24 to 3.32 Å", "nearest_Te_when_it_is_on_its_lattice_site": "4 at 2.79 Å"}, "size_correction_in_the_barrier_eV": -0.07, "by_the_learned_potential_alone": {"barrier_in_all_three_directions_eV": 1.04, "energies_along_the_limiting_hop_without_size_correction_eV": [0.0, 0.16, 0.78, 1.11, 0.97, 0.76, 0.58, 0.52, 0.4, 0.15, 0.01], "limiting_hop_bows_by_Å": 0.8}}, "structure": {"cell": {"a": 4.559, "c": 7.426}, "sites": [["Mg", "2b", "1/3", "2/3", 0], ["Te", "2b", "1/3", "2/3", 0.3762]], "relaxed_in": "r²SCAN+rVV10", "starting_structure": "a measured one from the Crystallography Open Database"}, "ground_state": {"method": "r²SCAN+rVV10", "program": "dft", "energy_above_hull_meV_per_atom": 0, "magnetic_order": "none"}, "notes_on_the_results": {"notes": ["On the potential's vacancy and saddle, r²SCAN+rVV10 found forces of 0.07 eV/Å (rms). Relaxing them in r²SCAN+rVV10 moved atoms by up to 0.13 Å. That took 1 step for the vacancy and 1 step for the saddle.", "The easiest path, which crosses the crystal in the ab plane, takes 0.71 eV, by a calculation that rests partly on structures which only the potential relaxed.", "In the supercell the potential has 0.81 eV for the saddle that limits its own easiest path, and on the same structures, with no atom moved, a second potential, PET-OMat, has 0.67 eV."]}, "run_times": {"this_property": ["The learned potential PET-MAD, relaxations and nudged elastic bands for a vacancy's hops (47 atoms, at least 2 paths, minima and saddles relaxed again with 191 atoms): 94 s on 16 vCPUs (Intel Xeon).", "The learned potential PET-MAD, finite-difference Hessian to precondition DFT's steps, 2 runs (47 atoms): 28 to 32 s each on 4 vCPUs (AMD EPYC).", "r²SCAN+rVV10 single point, 4 runs (47 atoms, 1 k-point, charged cell): 92 s to 1.9 min each on 4 vCPUs (AMD EPYC), summing to 6.5 min.", "Together these used 55 vCPU-minutes."]}}